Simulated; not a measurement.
{"formula": "ScZn2Ga", "space_group": "Cmcm", "property": "Bader charges", "method": {"name": "r²SCAN, with Bader's analysis of the density", "program": "our DFT code", "known_error": "In our tests on over 100 crystals, our DFT code's and VASP's mean charges of an element differed by 0.01 e in the median, and by about 0.3 e at most, in perchlorates, where our DFT code's match a calculation with all the electrons."}, "notes": ["Sites are numbered by element in the order of the structure's list, and are given only where an element's atoms differ by 0.05 e or more.", "A Bader charge is not an oxidation state: in a salt it's usually smaller, and in an alloy it also counts how the atoms share the space.", "Our own script averages the atoms' charges, and gives any maximum of the density on a bond between two like atoms of a non-metal or metalloid to those atoms.", "Electrons between the atoms, as in an electride, count as an atom's unless the density has a maximum there."], "structure": {"cell": {"a": 3.991, "b": 15.522, "c": 8.739}, "sites": [["Sc", "4a", 0, 0, 0], ["Sc", "4c", 0, 0.1903, 0.25], ["Zn", "4c", 0, 0.3868, 0.25], ["Zn", "4c", 0, 0.5409, 0.25], ["Zn", "8f", 0, 0.1985, 0.6035], ["Ga", "8f", 0, 0.3619, 0.5303]], "relaxed_in": "r²SCAN", "starting_structure": "a calculated one from the Alexandria database"}, "values": {"mean_charges_e": {"Sc": 1.53, "Zn": -0.38, "Ga": -0.76}, "charges_of_unlike_sites_e": {"Zn1": -0.19, "Zn2": -0.74, "Zn3": -0.3}, "mean_basin_volumes_Å3": {"Sc": 12.4, "Zn": 17.8, "Ga": 19.8}}, "ground_state": {"method": "r²SCAN", "program": "our DFT code", "energy_above_hull_meV_per_atom": 64, "magnetic_order": "none"}, "run_times": {"this_property": ["Our DFT code, r²SCAN single point with Bader charges (16 atoms, 400 k-points): 29 s on 16 vCPUs (Intel Xeon)."]}}